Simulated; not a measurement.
{"formula": "ZrV5P3", "space_group": "P2_1/m", "property": "electric field gradients and quadrupole couplings", "method": {"name": "r²SCAN", "program": "dft", "known_error": "In our tests on 74 crystals, none a known magnet or with a U, 83 quadrupole couplings lay typically 10% from the measured ones, but small ones can be far off, and in four salts with nearly degenerate d orbitals Fe's Mössbauer splittings were mostly 1.6 to 3 times too large."}, "notes": ["The gradients are for atoms at rest. Vzz is the tensor's principal value of largest size. A coupling is the size of eQVzz/h, for the isotope's tabulated quadrupole moment Q (Stone, IAEA, INDC(NDS)-0833, 2021). A site's number counts its element's sites in the structure's order.", "The gradients are those of the magnetic state, whose order, uneven filling of the orbitals or slight distortion can give a site a gradient or an asymmetry that the structure's symmetry forbids. Where it makes a site's atoms differ, the largest is given. An NQR line leaves out the hyperfine field of that order, which would split it."], "caution": "Some of these results are doubtful; see the notes after them.", "values": {"sites": {"Zr": {"Vzz_1e21_V_per_m2": -2.35, "asymmetry": 0.67, "isotope": "91Zr", "quadrupole_coupling_size_MHz": 10.0, "highest_NQR_line_MHz": 2.79}, "V1": {"Vzz_1e21_V_per_m2": -3.01, "asymmetry": 0.11, "Vzz_axis": "at 83° to its shortest bond (to P)", "isotope": "51V", "quadrupole_coupling_size_MHz": 3.78, "highest_NQR_line_MHz": 0.809}, "V2": {"Vzz_1e21_V_per_m2": -2.61, "asymmetry": 0.67, "Vzz_axis": "at 83° to its shortest bond (to P)", "isotope": "51V", "quadrupole_coupling_size_MHz": 3.29, "highest_NQR_line_MHz": 0.67}, "V3": {"Vzz_1e21_V_per_m2": -3.49, "asymmetry": 0.35, "Vzz_axis": "at 42° to its shortest bond (to P)", "isotope": "51V", "quadrupole_coupling_size_MHz": 4.39, "highest_NQR_line_MHz": 0.93}, "V4": {"Vzz_1e21_V_per_m2": -3.79, "asymmetry": 0.29, "Vzz_axis": "towards a neighbouring P", "isotope": "51V", "quadrupole_coupling_size_MHz": 4.77, "highest_NQR_line_MHz": 1.01}, "V5": {"Vzz_1e21_V_per_m2": 2.8, "asymmetry": 0.77, "Vzz_axis": "at 45° to its shortest bond (to P)", "isotope": "51V", "quadrupole_coupling_size_MHz": 3.52, "highest_NQR_line_MHz": 0.707}, "P1": {"Vzz_1e21_V_per_m2": 1.06, "asymmetry": 0.68}, "P2": {"Vzz_1e21_V_per_m2": -2.23, "asymmetry": 0.99}, "P3": {"Vzz_1e21_V_per_m2": 2.73, "asymmetry": 0.01}}}, "structure": {"cell": {"a": 7.471, "b": 3.337, "c": 9.998, "beta": 101.01}, "sites": [["Zr", "2e", 0.188, 0.25, 0.2763], ["V", "2e", 0.0803, 0.25, 0.5895], ["V", "2e", 0.376, 0.25, 0.0006], ["V", "2e", 0.4651, 0.25, 0.5865], ["V", "2e", 0.6952, 0.25, 0.2338], ["V", "2e", 0.8716, 0.25, 0.9902], ["P", "2e", 0.0906, 0.25, 0.8328], ["P", "2e", 0.5708, 0.25, 0.8249], ["P", "2e", 0.7506, 0.25, 0.4992]], "relaxed_in": "r²SCAN", "starting_structure": "a guess, made by putting other elements into another crystal's structure, and relaxing or resizing it with learned potentials"}, "ground_state": {"method": "r²SCAN", "program": "dft", "energy_above_hull_meV_per_atom": 2, "magnetic_order": "antiferromagnetic"}, "notes_on_the_results": {"notes": ["By Löwdin's projections, V1's d orbitals hold 4.12 electrons, and dxy + dx²−y² − (dxz + dyz)/2 − dz² is −0.09, with z along the axis of Vzz; V3's d orbitals hold 4.13 electrons, and dxy + dx²−y² − (dxz + dyz)/2 − dz² is −0.10, with z along the axis of Vzz; V4's d orbitals hold 4.04 electrons, and dxy + dx²−y² − (dxz + dyz)/2 − dz² is −0.13, with z along the axis of Vzz. These counts move charge from anions to cations, so they compare only between sites with like neighbours, and to about 0.03 electron. A positive imbalance makes Vzz more positive, but uneven p orbitals, which aren't counted, often outweigh it.", "At Zr, P1, P2 and P3, a coarser mesh of k-points may change the gradient by up to a quarter, or by 0.04 × 10²¹ V/m² where it is small.", "Where the asymmetry is near 1, Vzz's sign and axis say little.", "The remaining notes are on the crystal's structure and ground state.", "DFT often gives a metal weak moments that the real one lacks, so this one's may not be real."]}, "run_times": {"this_property": ["r²SCAN single point with electric field gradients, 2 runs (18 atoms, spin-polarised): 4.7 min (378 k-points) and 8.2 min (770 k-points) on 16 vCPUs (AMD EPYC).", "r²SCAN single point (18 atoms, 378 k-points, spin-polarised): 5.1 min on 16 vCPUs (AMD EPYC).", "Together these used 4.8 vCPU-hours."]}}